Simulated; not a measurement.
{"formula": "C3H2CuN7", "space_group": "P2_1/c", "property": "effective masses", "method": {"name": "r²SCAN+rVV10 without spin–orbit coupling or phonons, as the bare bands' conductivity masses, averaged over each edge's carriers at 300 K", "program": "The DFT code and BoltzTraP2 26.3.1"}, "notes": ["The layers lie in the bc plane.", "A carrier's mass is the harmonic mean over directions.", "The distance to the next band is the least at one k-point, among the states within 0.1 eV of the edge.", "Values are capped at 50 mₑ. A heavier mass is only rough, and the interpolation's noise can make it far too light.", "Coordinates of k are in the reciprocal axes of the conventional cell.", "The remaining notes are on the crystal's structure and ground state.", "The gap in r²SCAN+rVV10 is typically 20 to 30% too narrow, by our tests."], "caution": "Some of these results are doubtful; see the notes after them.", "values": {"electron_mass_mₑ": 6.5, "electron_masses_by_direction_mₑ": {"along a": 3.3, "normal to the ab plane": 12, "along b": 13}, "electron_mass_within_layers_mₑ": 11, "electron_density_of_states_mass_mₑ": 7.2, "effective_density_of_conduction_states_at_300_K_per_cm3": 4.9e+20, "conduction_bottom_at": "zone-boundary point k = (0.5, 0, 0)", "distance_to_the_next_conduction_band_eV": 0.0, "hole_mass_mₑ": 16, "hole_masses_by_direction_mₑ": {"along c": 8.2, "along b": 16, "normal to the bc plane": "over 50"}, "hole_mass_within_layers_mₑ": 11, "hole_density_of_states_mass_mₑ": 17, "effective_density_of_valence_states_at_300_K_per_cm3": 1.8e+21, "valence_top_at": "near k = (0.04, 0.41, 0)", "distance_to_the_next_valence_band_eV": 0.0}, "structure": {"cell": {"a": 8.326, "b": 9.816, "c": 6.521, "beta": 106.11}, "sites": [["Cu", "4e", 0.0905, 0.1679, 0.0682], ["C", "4e", 0.2016, 0.5002, 0.9769], ["C", "4e", 0.3241, 0.094, 0.6015], ["C", "4e", 0.4454, 0.6639, 0.6997], ["N", "4e", 0.0248, 0.5995, 0.723], ["N", "4e", 0.0581, 0.6789, 0.8938], ["N", "4e", 0.1144, 0.0154, 0.2717], ["N", "4e", 0.1701, 0.6196, 0.0547], ["N", "4e", 0.3066, 0.2289, 0.6039], ["N", "4e", 0.4567, 0.2287, 0.2294], ["N", "4e", 0.4745, 0.05, 0.7239], ["H", "4e", 0.3196, 0.6717, 0.5968], ["H", "4e", 0.4817, 0.1239, 0.2507]], "relaxed_in": "r²SCAN+rVV10", "starting_structure": "a measured one from the Crystallography Open Database"}, "ground_state": {"method": "r²SCAN+rVV10", "program": "dft", "energy_above_hull_meV_per_atom": 245, "magnetic_order": "none"}, "notes_on_the_results": {"notes": ["The valence band comes within 0.02 eV of its top at the zone-boundary point k = (0.5, 0, 0) too.", "Holes, whose edge lies at a point near k = (0.04, 0.41, 0): 8.18 mₑ along c, 16.4 along b and 420 normal to the bc plane, with a harmonic mean of 16.2. Within the layers the mass runs from 8.19 mₑ along c to 16.4 along b, with a harmonic mean of 10.9. Their band comes within 0.02 eV of that edge at the zone-boundary point k = (0.5, 0, 0), where the gap counts as direct. Their density-of-states mass, with all bands and valleys, is 17.3 mₑ. At the edge's own wavevector, the next band lies 0.01 eV lower. Among the states within 0.1 eV of the edge, that vertical distance falls to zero.", "The remaining notes are on the crystal's structure and ground state.", "Its volume ends 6% smaller than in the measured structure from which it began. The calculation leaves out thermal and zero-point expansion."], "on_the_method": {"known_error": "We have no test on bands as narrow as its electrons' and holes', whose masses depend strongly on the functional, and whose real carriers often hop as small polarons."}}, "run_times": {"this_property": ["r²SCAN+rVV10 single point with band energies, 6 runs (52 atoms, 20 k-points): from 9 s (bands at 1 k-point) to 1.8 min (bands at 320 k-points) on 16 vCPUs (AMD EPYC), summing to 4.4 min.", "BoltzTraP2, band interpolation and Boltzmann transport (52 atoms, 15 bands, 309 irreducible k-points): 6 s on 4 vCPUs (AMD EPYC).", "Together these used 71 vCPU-minutes."]}}